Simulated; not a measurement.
{"formula": "Sr3Y3MgTe8", "space_group": "R-3m", "property": "Bader charges", "method": {"name": "r²SCAN+rVV10, with Bader's analysis of the density", "program": "our DFT code", "known_error": "In our tests on over 100 crystals, our DFT code's and VASP's mean charges of an element differed by 0.01 e in the median, and by about 0.3 e at most, in perchlorates, where our DFT code's match a calculation with all the electrons."}, "notes": ["A Bader charge is not an oxidation state: in a salt it's usually smaller, and in an alloy it also counts how the atoms share the space.", "Our own script averages the atoms' charges, and gives any maximum of the density on a bond between two like atoms of a non-metal or metalloid to those atoms.", "Electrons between the atoms, as in an electride, count as an atom's unless the density has a maximum there.", "The values leave out spin–orbit coupling."], "structure": {"cell": {"a": 8.844, "c": 22.606}, "sites": [["Sr", "9d", 0.5, 0, 0.5], ["Y", "9e", 0.5, 0, 0], ["Mg", "3a", 0, 0, 0], ["Te", "6c", 0, 0, 0.256], ["Te", "18h", 0.1653, 0.8347, 0.0753]], "relaxed_in": "r²SCAN+rVV10", "starting_structure": "a calculated one from the Alexandria database"}, "values": {"mean_charges_e": {"Sr": 1.45, "Y": 1.83, "Mg": 1.65, "Te": -1.43}, "mean_basin_volumes_Å3": {"Sr": 20.2, "Y": 16.8, "Mg": 7.2, "Te": 48.7}}, "ground_state": {"method": "r²SCAN+rVV10", "program": "our DFT code", "energy_above_hull_meV_per_atom": 50, "magnetic_order": "none"}, "notes_on_the_results": {"notes": ["The remaining notes are on the crystal's structure and ground state.", "The ground state's Fermi level lies about 0.5 eV above a gap of about 1.2 eV, with 1 electron between them for every 15 atoms."]}, "run_times": {"this_property": ["Our DFT code, r²SCAN+rVV10 single point with Bader charges (15 atoms, 6×6×6 k-mesh): 21 s on 16 vCPUs (AMD EPYC)."]}}